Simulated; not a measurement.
{"material": "amorphous Sn₆₅In₃₅ oxide", "family": "amorphous oxide semiconductors", "design": {"base": "In", "second": "Sn", "second_percent": 65, "third": null, "third_percent": 0, "fourth": null, "fourth_percent": 0}, "nominal_atomic_percent": {"In": 12.39, "O": 64.6, "Sn": 23.01}, "method": "One cell of this glass, which learned potentials quenched from the melt and DFT then relaxed. One cell's values scatter about the glass's. Springs kept the hot anions from pairing. So fast a quench leaves more disorder than a real glass has, and the composition may really crystallise or unmix. VASP then calculated the cells in r²SCAN+rVV10 at one k-point, without spin. A cell counts as relaxed if no force is over 0.15 eV/Å. A learned potential proposes how the ions follow a strain or a field, and directions in which it slides are pinned. That can leave one cell's modulus a fifth too high. The moduli are Voigt's averages, an upper bound. Neighbours are counted within 1.32 times the cation's usual distance to its three nearest anions, and their means are over the cations. The mean bond length averages each kind of bond's median. The formation energy is from the elements' crystals and molecules, whose runs had their own cutoff and k-meshes, with no correction. The electrons' responses are plain r²SCAN's. The spectrum is of independent electrons on a finer mesh, with the empty bands raised by HSE06's shift. Tauc's line is fitted where α is 30,000 to 200,000 per cm, and no gap is given where it ends well below the cells' lowest transitions. The index is at 633 nm, from ε∞ in a finite field, with that spectrum's dispersion.", "check_against_measurements": {"summary": "Against measurements on dense films and bulk glasses of oxides and oxynitrides, this method's mean error, and its root-mean-square error in a change, were: density 1% low and 5% (45 cases); Young's modulus 18% low and 21% (29 cases); index 1% high and 3% (34 cases); dielectric constant κ 3% low and 37% (76 cases); Tauc gap 13% low and 23% (31 cases, and 1 with no value). Over amorphous materials of all sorts, they were 1% high and 2% for 50 bond lengths, and 1% high and 13% for 53 coordination numbers. No formation energy or thermal conductivity was compared.", "properties": {"density": {"bar": "met", "least_change_taken_as_resolved": "12%"}, "Young's modulus": {"bar": "missed, with an error in a change of 21% (23% among films), against a bar of 11% and 64% for predicting no change", "least_change_taken_as_resolved": "26%"}, "refractive index": {"bar": "missed, with an error in a change of 4.1% among films, against a bar of 3.5% and 19% for predicting no change", "least_change_taken_as_resolved": "7%"}, "dielectric constant κ": {"bar": "missed, with an error in a change of 37% (45% among films), against a bar of 15% and 90% for predicting no change", "least_change_taken_as_resolved": "57%"}, "mean bond length": {"bar": "missed, with an error in a change of 2.7% among films, against a bar of 2% and 22% for predicting no change", "least_change_taken_as_resolved": "4%"}, "mean coordination number": {"bar": "missed, with an error in a change of 13% (15% among films), against a bar of 10% and 69% for predicting no change", "least_change_taken_as_resolved": "17%"}}}, "atoms_in_the_cell": {"In": 12, "O": 62, "Sn": 22}, "density_g_per_cm3": 6.855, "youngs_modulus_gpa": 124.775, "mean_coordination": 5.941, "mean_bond_length_angstrom": 2.105, "formation_energy_ev_per_atom": -1.785, "bulk_modulus_gpa": 124.838, "shear_modulus_gpa": 46.788, "failures": [], "structure_from_the_learned_potential": {"cubic_cell_side_angstrom": 10.67, "positions_angstrom": {"In": [[3.336, 6.854, 9.813], [4.076, 1.997, 4.14], [4.968, 6.652, 3.61], [8.368, 2.768, 4.074], [0.502, 4.859, 4.883], [6.537, 0.448, 2.801], [1.03, 1.779, 2.68], [6.443, 4.318, 2.031], [1.691, 9.766, 4.306], [4.165, 9.96, 8.821], [6.198, 1.734, 7.42], [9.121, 9.822, 4.96]], "O": [[6.564, 5.371, 4.336], [5.05, 8.146, 2.09], [0.084, 3.922, 6.803], [7.238, 10.634, 4.951], [3.953, 7.934, 8.127], [4.683, 10.56, 3.799], [9.936, 8.438, 6.274], [3.216, 9.107, 0.145], [7.484, 3.1, 8.652], [7.889, 0.598, 8.025], [1.365, 6.349, 6.175], [6.919, 6.487, 2.179], [7.492, 2.974, 5.93], [0.799, 3.47, 1.284], [7.921, 5.246, 0.035], [2.107, 1.106, 4.671], [10.642, 1.651, 8.932], [2.277, 3.574, 5.34], [7.602, 7.9, 4.91], [4.831, 2.751, 5.93], [7.584, 9.276, 2.04], [3.07, 2.633, 2.425], [1.186, 7.322, 8.994], [5.907, 9.221, 9.946], [2.116, 8.972, 6.19], [5.128, 10.509, 6.959], [5.419, 6.345, 10.256], [2.463, 8.201, 3.141], [7.254, 8.565, 7.35], [9.846, 9.281, 8.907], [8.656, 4.476, 2.711], [4.89, 1.273, 9.091], [0.197, 8.782, 0.827], [0.247, 4.425, 9.622], [4.259, 5.509, 5.87], [6.18, 2.563, 3.261], [10.533, 2.731, 4.325], [2.133, 10.611, 2.187], [10.27, 6.291, 0.88], [9.19, 5.674, 5.301], [5.024, 0.558, 1.261], [5.818, 3.471, 0.256], [4.432, 5.036, 2.499], [2.26, 2.474, 7.824], [4.624, 7.998, 5.173], [8.139, 7.929, 10.228], [2.723, 5.369, 8.205], [0.012, 0.341, 6.285], [7.045, 5.771, 7.426], [2.36, 6.356, 0.892], [10.464, 10.181, 3.459], [9.997, 7.498, 3.319], [2.512, 1.312, 10.561], [3.116, 3.768, 10.506], [8.299, 0.137, 10.584], [5.225, 4.033, 7.971], [8.504, 1.094, 2.847], [9.544, 6.388, 8.282], [1.418, 5.441, 3.134], [0.091, 0.795, 0.957], [8.806, 2.67, 0.584], [1.913, 10.131, 8.787]], "Sn": [[6.216, 4.513, 6.098], [6.069, 9.253, 5.777], [9.635, 4.403, 0.742], [4.377, 2.108, 0.144], [8.476, 7.033, 6.692], [6.544, 4.763, 9.382], [8.353, 6.41, 3.597], [7.703, 9.574, 9.064], [3.43, 3.907, 6.981], [0.949, 2.142, 6.148], [2.633, 4.51, 1.733], [3.87, 9.697, 2.05], [6.487, 7.811, 0.694], [0.588, 9.438, 7.478], [8.76, 1.816, 9.489], [10.072, 7.521, 9.957], [9.289, 10.309, 1.658], [0.679, 5.51, 7.959], [1.5, 10.256, 0.12], [1.406, 2.781, 9.739], [0.95, 7.2, 2.187], [3.184, 7.201, 6.462]]}}, "structure_relaxed_by_dft": {"cubic_cell_side_angstrom": 10.646, "positions_angstrom": {"In": [[3.336, 6.842, 9.79], [4.072, 1.959, 4.135], [4.925, 6.631, 3.619], [8.347, 2.762, 4.06], [0.479, 4.842, 4.862], [6.539, 0.442, 2.793], [1.024, 1.761, 2.686], [6.43, 4.308, 2.038], [1.707, 9.725, 4.307], [4.153, 9.941, 8.78], [6.199, 1.72, 7.375], [9.123, 9.905, 4.997]], "O": [[6.542, 5.354, 4.305], [5.047, 8.105, 2.09], [0.055, 3.904, 6.789], [7.222, 0.012, 4.962], [3.956, 7.913, 8.107], [4.697, 10.495, 3.81], [9.891, 8.44, 6.257], [3.204, 9.068, 0.147], [7.468, 3.086, 8.628], [7.89, 0.593, 7.989], [1.345, 6.334, 6.142], [6.926, 6.455, 2.143], [7.481, 2.965, 5.917], [0.8, 3.448, 1.268], [7.945, 5.259, 10.621], [2.128, 1.084, 4.707], [10.622, 1.654, 8.925], [2.259, 3.573, 5.344], [7.545, 7.892, 4.88], [4.821, 2.744, 5.906], [7.565, 9.241, 2.043], [3.056, 2.617, 2.44], [1.167, 7.353, 8.926], [5.877, 9.205, 9.924], [2.105, 8.938, 6.193], [5.099, 10.499, 6.922], [5.409, 6.321, 10.225], [2.48, 8.151, 3.147], [7.208, 8.565, 7.327], [9.815, 9.273, 8.905], [8.662, 4.473, 2.713], [4.904, 1.268, 9.063], [0.199, 8.757, 0.825], [0.252, 4.433, 9.598], [4.246, 5.495, 5.841], [6.172, 2.547, 3.25], [10.511, 2.703, 4.321], [2.139, 10.573, 2.194], [10.247, 6.28, 0.881], [9.152, 5.677, 5.286], [5.017, 0.555, 1.274], [5.823, 3.468, 0.26], [4.419, 5.023, 2.485], [2.256, 2.477, 7.822], [4.59, 7.981, 5.172], [8.111, 7.918, 10.201], [2.708, 5.379, 8.173], [0.006, 0.342, 6.311], [7.012, 5.767, 7.398], [2.347, 6.332, 0.874], [10.465, 10.158, 3.465], [9.981, 7.493, 3.304], [2.521, 1.307, 10.55], [3.131, 3.766, 10.474], [8.266, 0.142, 10.576], [5.204, 4.024, 7.957], [8.516, 1.07, 2.861], [9.508, 6.389, 8.245], [1.409, 5.416, 3.121], [0.093, 0.791, 0.953], [8.76, 2.667, 0.599], [1.917, 10.132, 8.761]], "Sn": [[6.202, 4.502, 6.071], [6.037, 9.251, 5.727], [9.61, 4.392, 0.746], [4.391, 2.098, 0.137], [8.428, 7.04, 6.665], [6.534, 4.751, 9.349], [8.332, 6.423, 3.579], [7.673, 9.56, 9.044], [3.426, 3.899, 6.967], [0.949, 2.133, 6.152], [2.63, 4.49, 1.727], [3.871, 9.655, 2.043], [6.465, 7.778, 0.679], [0.588, 9.379, 7.488], [8.739, 1.809, 9.475], [10.033, 7.494, 9.931], [9.282, 10.257, 1.661], [0.657, 5.5, 7.923], [1.5, 10.232, 0.116], [1.41, 2.784, 9.735], [0.958, 7.18, 2.181], [3.167, 7.172, 6.458]]}}, "run_times": ["melt and quench on the learned potential PET-MAD-S 1.6 (with VASP's single points, to correct its pressure), 6 runs (96 to 99 atoms): 2,116 to 5,377 s each on 16 vCPUs (AMD EPYC, Intel Xeon).", "r²SCAN+rVV10 relaxation in VASP, 6 runs (96 to 99 atoms): 454 to 3,779 s each on 16 vCPUs (AMD EPYC, Intel Xeon).", "r²SCAN response to a field in VASP, 4 runs (96 to 99 atoms): 1,849 to 3,554 s each on 16 vCPUs (AMD EPYC).", "r²SCAN+rVV10 force constants in VASP, 4 runs (96 to 99 atoms): 770 to 1,314 s each on 16 vCPUs (AMD EPYC).", "r²SCAN+rVV10 elastic constants in VASP, 6 runs (96 to 99 atoms): 1,200 to 2,790 s each on 16 vCPUs (AMD EPYC, Intel Xeon).", "HSE06 levels in VASP, 4 runs (96 to 99 atoms): 190 to 358 s each on 16 vCPUs (AMD EPYC, Intel Xeon).", "r²SCAN optical spectrum in VASP, 4 runs (96 to 99 atoms): 1,036 to 2,219 s each on 16 vCPUs (AMD EPYC, Intel Xeon)."]}